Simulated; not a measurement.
{"material": "amorphous Ge₂₅Sb₁₄Se₅₅Te₆", "nominal_atomic_percent": {"Ge": 25.0, "Sb": 14.0, "Se": 55.0, "Te": 6.0}, "how_its_cells_were_made": "A learned potential (a NEP) cooled 6 melts of about 100 atoms (starting temperature 1200 K) at 0.7 K/ps, under 0.3 GPa, and another, PET-MAD, annealed them. VASP, in r²SCAN+rVV10 without spin, then relaxed each glass's atoms and volume at 0 K. The melts were cooled under a load, which was chosen to bring six trial glasses near their measured densities. So fast a quench leaves more disorder than a real glass has, and the composition may really crystallise or unmix.", "cell": "Number 5 of 6. One cell's values scatter about the glass's.", "atoms_in_the_cell": {"Ge": 25, "Sb": 14, "Se": 55, "Te": 6}, "structure": {"method": "A learned potential's quench, last relaxed in r²SCAN+rVV10 by our DFT code.", "cubic_cell_side_angstrom": 14.419, "positions_angstrom": {"Ge": [[12.39, 8.5, 5.35], [10.05, 10.08, 9.48], [7.08, 7.72, 9.44], [12.89, 8.16, 11.45], [8.31, 10.58, 1.02], [2.97, 13.01, 1.61], [2.82, 9.16, 13.96], [1.04, 5.38, 11.72], [4.97, 2.04, 6.05], [6.38, 14.23, 0.52], [1.86, 12.82, 8.16], [7.42, 3.25, 0.96], [0.76, 3.03, 0.56], [13.37, 0.9, 12.44], [13.21, 4.59, 12.32], [10.34, 13.47, 2.53], [13.87, 14.13, 1.49], [7.74, 9.76, 5.83], [2.32, 5.89, 13.77], [11.89, 11.45, 13.26], [0.46, 10.25, 6.46], [8.13, 4.75, 11.61], [4.85, 11.56, 13.07], [4.5, 14.24, 8.85], [4.08, 7.18, 10.55]], "Sb": [[1.15, 5.27, 8.09], [14.27, 1.48, 8.62], [11.81, 4.78, 7.79], [12.07, 2.04, 5.27], [9.08, 6.33, 5.91], [7.41, 7.34, 0.61], [10.21, 4.93, 1.76], [9.0, 12.99, 6.88], [0.88, 7.88, 3.32], [10.66, 13.71, 10.48], [3.47, 4.83, 4.24], [6.3, 1.35, 11.49], [8.2, 1.85, 6.61], [3.82, 9.32, 5.68]], "Se": [[4.25, 7.24, 13.27], [0.49, 1.67, 2.46], [3.2, 2.14, 4.54], [13.28, 13.51, 10.9], [2.2, 4.05, 10.17], [8.25, 2.54, 10.4], [1.98, 11.03, 4.83], [7.72, 4.94, 2.65], [11.75, 4.67, 5.2], [8.09, 8.86, 2.63], [0.87, 12.6, 0.36], [9.68, 1.52, 4.45], [5.37, 9.22, 10.03], [13.35, 4.6, 0.32], [12.31, 9.02, 13.55], [0.79, 7.6, 10.95], [12.15, 0.48, 0.0], [7.91, 0.19, 13.21], [12.69, 10.84, 5.86], [6.1, 5.61, 10.08], [10.97, 7.69, 7.14], [11.28, 12.69, 8.19], [2.51, 13.82, 10.22], [11.66, 1.94, 7.92], [2.6, 10.7, 12.23], [5.71, 10.64, 4.68], [4.33, 2.13, 8.37], [0.28, 7.87, 6.12], [9.19, 4.71, 7.95], [0.18, 13.97, 6.92], [6.58, 3.76, 5.8], [9.78, 6.63, 14.29], [1.02, 7.69, 0.32], [3.55, 7.81, 3.54], [0.56, 3.12, 6.75], [7.5, 11.16, 7.88], [2.92, 4.1, 0.78], [6.44, 13.58, 9.99], [12.17, 2.67, 11.38], [6.39, 0.17, 5.71], [9.81, 11.53, 11.66], [6.99, 12.43, 1.96], [9.65, 2.74, 0.44], [1.27, 10.59, 8.65], [12.73, 13.28, 3.33], [11.68, 6.06, 11.32], [9.13, 7.91, 10.48], [12.51, 9.53, 9.65], [6.91, 7.53, 7.01], [4.19, 13.98, 13.96], [10.61, 11.21, 1.13], [12.08, 7.84, 3.22], [3.92, 12.89, 7.0], [7.61, 9.56, 13.46], [6.2, 1.57, 2.11]], "Te": [[6.1, 4.18, 13.37], [9.74, 11.65, 4.53], [1.35, 1.71, 12.84], [0.69, 5.11, 3.79], [4.27, 10.48, 1.21], [3.71, 5.55, 7.0]]}}, "density": {"method": "The volume that VASP's r²SCAN+rVV10 gave after the learned potential's quench.", "known_error": "It was about 4% under the measured density in 32 chalcogenide glasses and films.", "g_per_cm3": 4.78}, "thermal_conductivity": {"method": "Calculated by the harmonic theory of Allen and Feldman, in r²SCAN+rVV10 without spin, by our plane-wave PAW DFT code. That relaxed the cell's atoms again at its volume, to 0.003 eV/Å, and found its force constants by perturbation theory, at 300 eV and Γ. They were interpolated to 4×4×4 wavevectors, with the long-ranged forces of the Born charges. A mode's diffusivity sums its couplings to the others by the heat flux, and we gave that sum's delta function a Gaussian's standard deviation of 0.37 meV, which is four spacings of the lower half of the modes. The modes have Bose–Einstein statistics, and the structure is frozen at every temperature. Anharmonicity, the long free paths of sound waves, any electrons' heat and a film's interfaces are left out.", "known_error": "It usually reads low, and it failed its check on changes. For about 35 chalcogenide glasses and films at room temperature, it gave a median of about 0.75 of the measured value, and 0.6 to 1.15 for eight in ten. Most bulk selenides read about 0.7, as did Ge₂Sb₂Te₅, the best-measured film, while one laboratory's films and two Te-rich glasses mostly read high. It followed the changes among bulk Ge–Ga–Se glasses, but among like tellurides it did worse than assuming none. Other temperatures are unchecked, and many such glasses soften or crystallise below 600 K.", "at_300_k_w_per_m_k": 0.15, "along_x_y_and_z_at_300_k_w_per_m_k": [0.154, 0.182, 0.115], "by_temperature_w_per_m_k": {"100 K": 0.136, "150 K": 0.144, "200 K": 0.148, "250 K": 0.149, "300 K": 0.15, "400 K": 0.151, "500 K": 0.152, "600 K": 0.152}}, "dielectric_response": {"method": "Perturbation theory in r²SCAN+rVV10 by our DFT code, on one shifted k-point, with the ions' part from the harmonic modes at Γ. One soft mode can dominate that part in a cell.", "known_error": "These weren't checked against measurements, and defect levels in a quenched cell's gap can inflate them. In 99 chalcogenide cells the electronic constant was a median 6% above that of a method in VASP, and the static one 9%. In this cell, the program warned that the k-points may be too few for this response.", "electronic_dielectric_constant": 8.75, "static_dielectric_constant": 15.0, "mean_born_charges_e": {"Ge": 2.36, "Sb": 2.67, "Se": -1.64, "Te": -1.01}}, "run_times": ["r²SCAN+rVV10 relaxation, perturbation theory with a field and Allen–Feldman sums in our DFT code (100 atoms): 1,047 s on 16 vCPUs (AMD EPYC)."]}